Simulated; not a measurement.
{"formula": "RbFeBr3", "space_group": "P-1", "property": "effective masses", "method": {"name": "r²SCAN+U+rVV10 without spin–orbit coupling or phonons, as the bare bands' conductivity masses, averaged over each edge's carriers at 300 K", "program": "The DFT code and BoltzTraP2 26.3.1"}, "notes": ["A carrier's mass is the harmonic mean over directions.", "The distance to the next band is the least at one k-point, among the states within 0.1 eV of the edge.", "The moments are held in their order, which a real crystal may have lost at 300 K. Another order, even of nearly the same energy, can halve or double a heavy mass.", "Values are capped at 50 mₑ. A heavier mass is only rough, and the interpolation's noise can make it far too light.", "These masses can depend strongly on the U, and with the same U two codes differed by a quarter in one of our tests. Real carriers in such a crystal may hop as small polarons, which are left out.", "The remaining notes are on the crystal's structure and ground state.", "In our tests on five chlorides and bromides, the gap in r²SCAN with a U was up to 1.5 eV too narrow.", "r²SCAN+U+rVV10 can choose the wrong magnetic order, or give one to a crystal that really has none."], "caution": "Some of these results are doubtful; see the notes after them.", "values": {"electron_mass_mₑ": 34, "electron_masses_by_direction_mₑ": {"at 11° from a": 16, "at 25° from [11−1]": "over 50", "at 16° from [011]": "over 50"}, "electron_density_of_states_mass_mₑ": 15, "effective_density_of_conduction_states_at_300_K_per_cm3": 1.4e+21, "distance_to_the_next_conduction_band_of_its_spin_eV": 0.0, "hole_mass_mₑ": "over 50", "hole_masses_by_direction_mₑ": {"at 8° from c": 48, "at 21° from the normal to the bc plane": "over 50", "at 19° from [1−10]": "over 50"}, "hole_density_of_states_mass_mₑ": 26, "effective_density_of_valence_states_at_300_K_per_cm3": 3.3e+21, "distance_to_the_next_valence_band_of_its_spin_eV": 0.0}, "structure": {"cell": {"a": 7.12, "b": 8.057, "c": 6.948, "alpha": 62.89, "beta": 65.17, "gamma": 82.94}, "sites": [["Rb", "2i", 0.1532, 0.3455, 0.2368], ["Fe", "2i", 0.4242, 0.0841, 0.7425], ["Br", "2i", 0.2388, 0.9221, 0.2194], ["Br", "2i", 0.3585, 0.7848, 0.741], ["Br", "2i", 0.2239, 0.3563, 0.6962]], "relaxed_in": "r²SCAN+U+rVV10 (U = 2.5 eV on Fe)", "starting_structure": "a calculated one from the Open Quantum Materials Database"}, "ground_state": {"method": "r²SCAN+U+rVV10", "program": "dft", "energy_above_hull_meV_per_atom": 40, "magnetic_order": "antiferromagnetic"}, "notes_on_the_results": {"notes": ["Electrons: 16.4 mₑ at 11° from a, 51 at 25° from [11−1] and 120 at 16° from [011], with a harmonic mean of 33.9. Their density-of-states mass, with all bands and valleys, is 14.5 mₑ. At the edge's own wavevector, the next band of its spin lies 0.09 eV higher. Among the states within 0.1 eV of the edge, that vertical distance falls to zero.", "Holes: 48.4 mₑ at 8° from c, 140 at 21° from the normal to the bc plane and 390 at 19° from [1−10], with a harmonic mean of 99. Their density-of-states mass, with all bands and valleys, is 25.9 mₑ. At the edge's own wavevector, the next band of its spin lies 0.03 eV lower. Among the states within 0.1 eV of the edge, that vertical distance falls to zero.", "The magnetic cell is twice as large as the crystal's primitive cell. That folds the bands, so the next band can be the same one, brought from another wavevector.", "The interpolation failed our checks on a uniform k-mesh of 90 points, so these masses are from one of 252, with any finer points near the band edges.", "The remaining notes are on the crystal's structure and ground state.", "The crystal's relaxation moved far from the starting structure.", "The crystal lies 40 meV per atom above another structure of this formula, one built by analogy with a form of RbMnBr₃, in space group P6_3/mmc."], "on_the_method": {"known_error": "We have no test on magnets or on bands as narrow as its electrons' and holes', whose masses depend strongly on the functional and the U, and whose real carriers often hop as small polarons."}}, "run_times": {"this_property": ["r²SCAN+U+rVV10 single point with band energies, 12 runs (20 atoms, 72 k-points, spin-polarised): from 33 s (bands at 2 k-points) to 3.0 min (bands at 320 k-points) on 16 vCPUs (Intel Xeon), summing to 20 min.", "BoltzTraP2, band interpolation and Boltzmann transport, 2 runs (20 atoms, 22 bands): 5 s (102 irreducible k-points) and 17 s (756 irreducible k-points) on 4 vCPUs (AMD EPYC).", "Together these used 5.4 vCPU-hours."]}}